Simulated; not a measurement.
{"formula": "NaCrAsO", "space_group": "Pmma", "property": "plasma frequency and Fermi velocity", "method": {"name": "r²SCAN", "program": "The DFT code and BoltzTraP2 26.3.1", "known_error": "In our tests on 28 metals, its plasma frequencies missed the measured ones by 13% in the median and were mostly too high, most of all in the magnets Fe and FeSn, at 1.7 and 2.6 times the measured."}, "notes": ["BoltzTraP2 interpolated the bands from 650 irreducible k-points. The sums over the Fermi surface are at 300 K, without spin–orbit coupling. The plasma frequency is Drude's, unscreened. All electrons are taken to have one mean free path λ, which isn't calculated. Correlations that make electrons heavier are left out.", "These are the figures of the magnetic order that is given, and can change much with that order.", "The remaining notes are on the crystal's structure and ground state.", "r²SCAN can give a metal moments that are too large, or that the real one lacks, and can choose the wrong order."], "structure": {"cell": {"a": 5.557, "b": 3.508, "c": 6.959}, "sites": [["Na", "2e", 0.25, 0, 0.3709], ["Cr", "2b", 0, 0.5, 0], ["As", "2e", 0.25, 0, 0.8069], ["O", "2f", 0.25, 0.5, 0.1789]], "relaxed_in": "r²SCAN", "starting_structure": "a calculated one from the Open Quantum Materials Database"}, "values": {"plasma_frequency_eV": 2.27, "rms_fermi_velocity_1e5_m_per_s": 3.26, "resistivity_times_mean_free_path_1e-16_ohm_m2": 33.6, "lowest_plasma_frequency_eV": 0.92, "highest_plasma_frequency_eV": 3.07, "resistivity_times_mean_free_path_along_best_axis_1e-16_ohm_m2": 20.3, "resistivity_times_mean_free_path_along_worst_axis_1e-16_ohm_m2": 156, "spin_polarisation_of_current_percent": 40}, "ground_state": {"method": "r²SCAN", "program": "dft", "energy_above_hull_meV_per_atom": 266, "magnetic_order": "ferromagnetic"}, "notes_on_the_results": {"notes": ["The plasma frequency is 3.07 eV along b, 2.28 along a and 0.92 along c, with a root mean square of 2.27.", "The resistivity times λ is 20.3 × 10⁻¹⁶ Ω m² along b, 29.8 along a and 156 along c, with a harmonic mean of 33.6.", "The mean plasma frequency is 1.90 eV for the majority spin and 1.24 eV for the minority spin, which add in squares. In these sums the two spins have 0.30 and 0.02 states per eV and atom, with root-mean-square velocities of 2.82 and 7.16 × 10⁵ m/s. With one relaxation time, the current's spin polarisation is 40%, in favour of the majority spin."]}, "run_times": {"this_property": ["r²SCAN single point with band energies, 5 runs (8 atoms, 672 k-points, spin-polarised): from 18 s (bands at 260 k-points) to 32 s (bands at 320 k-points) on 16 vCPUs (Intel Xeon), summing to 2.1 min.", "BoltzTraP2, band interpolation and Boltzmann transport, 3 runs (8 atoms): from 3 s (6 bands, 260 irreducible k-points) to 5 s (7 bands, 650 irreducible k-points) on 4 vCPUs (AMD EPYC), summing to 12 s.", "Together these used 34 vCPU-minutes."]}}